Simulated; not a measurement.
{"formula": "La6As5", "space_group": "C2/m", "property": "magnetic moments under pressure", "method": {"name": "r²SCAN+rVV10, from cells of slightly less and more volume with the shape and atoms relaxed, at 0 K", "program": "dft", "known_error": "In our tests of r²SCAN on three strongly magnetic metals, the net moment's fall with pressure was within 12% of the measured one in two of them, but three times too small in YFe₂, and in 29 crystals whose d ln m/d ln V was 1 or more, another meta-GGA found no magnetic order in half, and typically differed by a factor of two in the rest."}, "caution": "The crystal's structure or ground state is in some doubt; see the notes after the results.", "values": {"log_moment_slope_with_log_volume": -0.06, "hydrostatic_bulk_modulus_GPa": 57.6}, "structure": {"cell": {"a": 7.516, "b": 13.006, "c": 7.519, "beta": 109.48}, "sites": [["La", "4i", 0.2411, 0, 0.7577], ["La", "8j", 0.2427, 0.1722, 0.2452], ["As", "2a", 0, 0, 0], ["As", "4g", 0, 0.3343, 0], ["As", "4h", 0, 0.1666, 0.5]], "relaxed_in": "r²SCAN+rVV10", "starting_structure": "a calculated one from the Alexandria database"}, "ground_state": {"method": "r²SCAN+rVV10", "program": "dft", "energy_above_hull_meV_per_atom": 19, "magnetic_order": "ferromagnetic"}, "notes_on_the_results": {"notes": ["With 2% less and more volume (steps of 0.02 in ln V), and the shape and atoms relaxed, in the same magnetic order, the pressure changes by +1.20 and −1.11 GPa, which is a bulk modulus of 57.6 GPa. Each 1% of volume changes a by 0.34%, b by 0.34% and c by 0.32%, and the angles too.", "The integral of the spin density's size, which is 0.09 μB per atom, changes by +0.12% when squeezed and by −0.13% when stretched, so d ln m/d ln V is −0.06. The net moment changes by +0.001 and −0.001 μB per formula unit.", "The remaining notes are on the crystal's structure and ground state.", "DFT often gives a metal weak moments that the real one lacks, so this one's may not be real."]}, "run_times": {"this_property": ["r²SCAN+rVV10 relaxation in a fixed cell, 7 runs (11 atoms, 256 k-points, spin-polarised): from 46 s (1 step) to 4.9 min (4 steps) on 16 vCPUs (AMD EPYC), summing to 16 min."]}}